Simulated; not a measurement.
{"formula": "C20H18CoN6O10", "space_group": "P-1", "property": "effective masses", "method": {"name": "r²SCAN+rVV10 without spin–orbit coupling or phonons, as the bare bands' conductivity masses, averaged over each edge's carriers at 300 K", "program": "The DFT code and BoltzTraP2 26.3.1"}, "notes": ["A carrier's mass is the harmonic mean over directions.", "The distance to the next band is the least at one k-point, among the states within 0.1 eV of the edge.", "A density-of-states mass is that of one band with both spins which would hold as many carriers.", "The moments are held in their order, which a real crystal may have lost at 300 K. Another order, even of nearly the same energy, can halve or double a heavy mass.", "Values are capped at 50 mₑ. A heavier mass is only rough, and the interpolation's noise can make it far too light.", "Coordinates of k are in the reciprocal axes of the conventional cell.", "The remaining notes are on the crystal's structure and ground state.", "Without a U, the gap in r²SCAN+rVV10 of a compound with moments on an open d shell can be several times too narrow.", "r²SCAN+rVV10 can choose the wrong magnetic order, or give one to a crystal that really has none."], "caution": "Some of these results are doubtful; see the notes after them.", "values": {"electron_mass_mₑ": 9.7, "electron_masses_by_direction_mₑ": {"at 14° from a": 4.2, "at 14° from the normal to the ac plane": 24, "normal to the ab plane": 37}, "electron_density_of_states_mass_mₑ": 7.2, "effective_density_of_conduction_states_at_300_K_per_cm3": 4.8e+20, "conduction_bottom_at": "zone-boundary point k = (0, 0.5, 0)", "distance_to_the_next_conduction_band_of_its_spin_eV": 0.0, "distance_to_the_conduction_bottom_of_the_other_spin_eV": 0.0, "hole_mass_mₑ": 36, "hole_masses_by_direction_mₑ": {"along a": 12, "at 3° from the normal to the ac plane": "over 50", "normal to the ab plane": "over 50"}, "hole_density_of_states_mass_mₑ": 8.8, "effective_density_of_valence_states_at_300_K_per_cm3": 6.6e+20, "valence_top_at": "zone-boundary point k = (0, 0.5, 0)", "distance_to_the_next_valence_band_of_its_spin_eV": 0.0, "distance_to_the_valence_top_of_the_other_spin_eV": 0.55}, "structure": {"cell": {"a": 4.886, "b": 6.464, "c": 17.189, "alpha": 86.38, "beta": 86.69, "gamma": 70.77}, "sites": [["Co", "1a", 0, 0, 0], ["C", "2i", 0.0766, 0.7336, 0.1421], ["C", "2i", 0.0787, 0.0308, 0.5303], ["C", "2i", 0.1011, 0.3523, 0.905], ["C", "2i", 0.125, 0.9148, 0.6023], ["C", "2i", 0.1514, 0.514, 0.2775], ["C", "2i", 0.1774, 0.6786, 0.217], ["C", "2i", 0.1902, 0.2047, 0.5183], ["C", "2i", 0.2785, 0.9735, 0.6571], ["C", "2i", 0.3126, 0.9494, 0.1657], ["C", "2i", 0.3406, 0.2519, 0.5768], ["O", "2i", -0.004, 0.6141, 0.7407], ["O", "2i", 0.1607, 0.2625, 0.9722], ["O", "2i", 0.1866, 0.5058, 0.8762], ["O", "2i", 0.2613, 0.4962, 0.3404], ["O", "2i", 0.3701, 0.7833, 0.9484], ["N", "2i", 0.1638, 0.9031, 0.1111], ["N", "2i", 0.3253, 0.8181, 0.2301], ["N", "2i", 0.3863, 0.1382, 0.6453], ["H", "2i", 0.0446, 0.7798, 0.6171], ["H", "2i", 0.0769, 0.5739, 0.7952], ["H", "2i", 0.1682, 0.3016, 0.4638], ["H", "2i", 0.3166, 0.8835, 0.7132], ["H", "2i", 0.3312, 0.6574, 0.9278], ["H", "2i", 0.4156, 0.074, 0.1586], ["H", "2i", 0.433, 0.8227, 0.2828], ["H", "2i", 0.4315, 0.3845, 0.5695], ["H", "2i", 0.4535, 0.2641, 0.0212]], "relaxed_in": "r²SCAN+rVV10", "starting_structure": "a measured one from the Crystallography Open Database"}, "ground_state": {"method": "r²SCAN+rVV10", "program": "dft", "energy_above_hull_meV_per_atom": 166, "magnetic_order": "ferromagnetic", "kind_of_order_is_decided_in_this_method": false}, "notes_on_the_results": {"notes": ["Holes, whose edge lies at the zone-boundary point k = (0, 0.5, 0): 12.3 mₑ along a, 440 at 3° from the normal to the ac plane and over 24000 normal to the ab plane, with a harmonic mean of 35.8. Their density-of-states mass, that of one band with both spins which would hold as many carriers as all their valleys do, is 8.82 mₑ. At the edge's own wavevector, the next band of its spin lies 0.11 eV lower. Among the states within 0.1 eV of the edge, that vertical distance falls to zero. The other spin's edge lies about 0.55 eV lower.", "The gap of these bands, 1.59 eV, is well under HSE06's, 3.50, but HSE06 can overstate the gaps of such compounds, so either may be the nearer.", "The remaining notes are on the crystal's structure and ground state.", "The magnetic order is undecided, since the lowest states are too close to rank with confidence."], "on_the_method": {"known_error": "We have no test on magnets or on crystals of molecules or on bands as narrow as its electrons' and holes', whose masses depend strongly on the functional, and whose real carriers often hop as small polarons."}}, "run_times": {"this_property": ["r²SCAN+rVV10 single point with band energies, 6 runs (55 atoms, 84 k-points, spin-polarised): from 74 s (bands at 62 k-points) to 5.3 min (bands at 94 k-points) on 16 vCPUs, summing to 14 min.", "BoltzTraP2, band interpolation and Boltzmann transport (55 atoms, 7 bands, 369 irreducible k-points): 6 s on 4 vCPUs (AMD EPYC).", "Together these used 3.9 vCPU-hours."]}}